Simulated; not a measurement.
{"formula": "CsN3", "space_group": "I4/mcm", "property": "spin–orbit splittings at the band edges", "method": {"name": "r²SCAN with spin–orbit coupling", "program": "dft", "known_error": "In our tests on 11 semiconductors with no atom heavier than tellurium, r²SCAN's split-off energies were typically 5% under the measured ones (in Carrier and Wei, arXiv:cond-mat/0403409), while its gaps are usually too narrow, and its spin splittings have had only one test against measurement (Sakano et al., arXiv:1205.3005)."}, "notes": ["The bands, and so the gap, were made self-consistent with spin–orbit coupling, with no atom moved.", "The crystal has an inversion, which with time reversal keeps every level twofold, so no band's spins are split.", "Coordinates of k are in the reciprocal axes of the conventional cell.", "The remaining notes are on the crystal's structure and ground state.", "r²SCAN makes azides too stable beside N₂. So an azide can seem stable though the real one would release energy by giving off N₂.", "The gap in r²SCAN is typically 20 to 30% too narrow, by our tests."], "values": {"r²SCAN_gap_without_the_coupling_eV": 4.65, "r²SCAN_gap_with_the_coupling_eV": 4.65, "valence_top_at": "zone-boundary point k = (0, 0, 1)", "conduction_bottom_at": "zone-boundary point k = (0, 0, 1)", "valence_spin_splitting_meV": 0, "valence_spin_splitting_coefficient_α_eV_Å": 0, "conduction_spin_splitting_meV": 0, "conduction_spin_splitting_coefficient_α_eV_Å": 0}, "structure": {"cell": {"a": 6.573, "c": 8.089}, "sites": [["Cs", "4a", 0, 0, 0.25], ["N", "4d", 0, 0.5, 0], ["N", "8h", 0.1267, 0.6267, 0]], "relaxed_in": "r²SCAN", "starting_structure": "a measured one from the Crystallography Open Database"}, "ground_state": {"method": "r²SCAN", "program": "dft", "energy_above_hull_meV_per_atom": 0, "magnetic_order": "none"}, "notes_on_the_results": {"notes": ["Without the coupling, the valence edge at the zone-boundary point k = (0, 0, 1) has three levels within 243 meV. With it, the second pair of levels there lies 236 meV lower than the first, and the third 250 meV lower. The closest fit to one threefold level has a split-off energy of 21 meV. That doesn't count as a value, since unrelated levels can fit so small an energy by chance.", "Without the coupling, the conduction edge isn't a threefold level that lies clear of the other bands, so it gets no split-off energy."]}, "run_times": {"this_property": ["r²SCAN+SOC single point with band energies (8 atoms, 75 k-points, with a search for the band edges over many further k-points): 7 s on 16 vCPUs (AMD EPYC)."]}}